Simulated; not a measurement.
{"formula": "C16H16N4O6S2", "space_group": "P-1", "property": "spin–orbit splittings at the band edges", "method": {"name": "r²SCAN with spin–orbit coupling", "program": "dft", "known_error": "In our tests on 11 semiconductors with no atom heavier than tellurium, r²SCAN's split-off energies were typically 5% under the measured ones (in Carrier and Wei, arXiv:cond-mat/0403409), while its gaps are usually too narrow, and its spin splittings have had only one test against measurement (Sakano et al., arXiv:1205.3005)."}, "notes": ["The bands, and so the gap, were made self-consistent with spin–orbit coupling, with no atom moved.", "The crystal has an inversion, which with time reversal keeps every level twofold, so no band's spins are split.", "Coordinates of k are in the reciprocal axes of the conventional cell.", "The remaining notes are on the crystal's structure and ground state.", "In a crystal of molecules, the gap in r²SCAN+rVV10 was typically 35 to 45% narrower than by G₀W₀ in our tests."], "structure": {"cell": {"a": 6.59, "b": 6.541, "c": 10.116, "alpha": 96.3, "beta": 102.64, "gamma": 95.17}, "sites": [["C", "2i", 0.0224, 0.2998, 0.1198], ["C", "2i", 0.0529, 0.5344, 0.9501], ["C", "2i", 0.1895, 0.2063, 0.0916], ["C", "2i", 0.2258, 0.4355, 0.9251], ["C", "2i", 0.2916, 0.2752, 0.9936], ["C", "2i", 0.3964, 0.6976, 0.3109], ["C", "2i", 0.4008, 0.2191, 0.6382], ["C", "2i", 0.4567, 0.7344, 0.5361], ["H", "2i", 0.1647, 0.5959, 0.4159], ["H", "2i", 0.2432, 0.0801, 0.1456], ["H", "2i", 0.2293, 0.1375, 0.428], ["H", "2i", 0.3077, 0.4897, 0.8517], ["H", "2i", 0.3063, 0.6566, 0.2074], ["H", "2i", 0.2792, 0.1713, 0.6881], ["H", "2i", 0.4238, 0.2003, 0.9741], ["H", "2i", 0.4346, 0.7344, 0.6388], ["O", "2i", 0.0208, 0.0484, 0.3022], ["O", "2i", 0.0611, 0.601, 0.6436], ["O", "2i", 0.3142, 0.8485, 0.8093], ["N", "2i", 0.3114, 0.6703, 0.4215], ["N", "2i", 0.3682, 0.1974, 0.4985], ["S", "2i", 0.0935, 0.7822, 0.7489]], "relaxed_in": "r²SCAN+rVV10", "starting_structure": "a measured one from the Crystallography Open Database"}, "values": {"r²SCAN_gap_without_the_coupling_eV": 3.07, "r²SCAN_gap_with_the_coupling_eV": 3.07, "valence_top_at": "Γ", "conduction_bottom_at": "near k = (0.49, −0.47, 0.14)", "valence_spin_splitting_meV": 0, "valence_spin_splitting_coefficient_α_eV_Å": 0, "conduction_spin_splitting_meV": 0, "conduction_spin_splitting_coefficient_α_eV_Å": 0}, "ground_state": {"method": "r²SCAN+rVV10", "program": "dft", "energy_above_hull_meV_per_atom": 206, "magnetic_order": "none"}, "notes_on_the_results": {"notes": ["Without the coupling, neither edge is a threefold level that lies clear of the other bands, so no split-off energy is given.", "The remaining notes are on the crystal's structure and ground state.", "Its volume ends 6% smaller than in the measured structure from which it began. The calculation leaves out thermal and zero-point expansion."]}, "run_times": {"this_property": ["r²SCAN single point, 2 runs (44 atoms): 13 s (24 k-points) and 16 s (96 k-points) on 16 vCPUs (AMD EPYC).", "r²SCAN single point with band energies, 2 runs (44 atoms, 24 k-points): 12 s (bands at 75 k-points) and 18 s (bands at 107 k-points) on 16 vCPUs (AMD EPYC).", "r²SCAN+SOC single point with band energies (44 atoms, 24 k-points, with a search for the band edges over many further k-points): 18 s on 16 vCPUs (AMD EPYC).", "Together these used 21 vCPU-minutes."]}}